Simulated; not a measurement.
{"formula": "TbInO3", "space_group": "P6_3cm", "property": "relaxed structure and ground state", "method": {"name": "BLYP", "program": "our DFT code", "in_general": "The crystal is relaxed with density functional theory in our DFT code, a plane-wave PAW code, using BLYP, a GGA functional, with spin. DFT starts from a learned potential's guess (PET-MAD or PET-OMat) where that lies near the starting structure, and from the starting structure too where the guess goes far. A few collinear magnetic orders are tried wherever a moment survives, and the relaxation keeps the starting symmetry unless such an order lowers it. All this is at 0 K, for perfectly ordered crystals, without zero-point energy, spin–orbit coupling, a Hubbard U or long-range dispersion forces.", "caveats": ["Holding 4f in the core can leave false steps in formation energy against La and Lu, which keep it in the valence. We haven't measured them in BLYP. A frozen 4f shell overstates the lanthanides' contraction. In our r²SCAN tests against measured cells, insulators' volumes were typically 2% too large with Pr or Nd and 1 to 2% too small with Dy to Tm, against 0.5% too large with Y, La or Lu.", "Tb's filled 4f level can really lie above the anions' bands, and narrow the gap greatly. Tb₂O₃'s measured optical gap is 3.8 eV (quoted by Gillen et al., arXiv:1208.0503), while in our test HSE06 gave 5.1 with that shell frozen.", "Our PAW files hold the 4f electrons of Tb in the core, as those of a trivalent ion, so its 4f moments and levels are left out unless a method treats that shell by name."]}, "notes": ["Tb is calculated as trivalent, with its 4f electrons held in the core, so their moment and levels are left out. Its PAW file is pslibrary's, regenerated by Quantum ESPRESSO 7.5's atomic code with an added f projector that was set by agreement with VASP.", "Holding 4f in the core can leave false steps in formation energy against La and Lu, which keep it in the valence. We haven't measured them in BLYP. A frozen 4f shell overstates the lanthanides' contraction. In our r²SCAN tests against measured cells, insulators' volumes were typically 2% too large with Pr or Nd and 1 to 2% too small with Dy to Tm, against 0.5% too large with Y, La or Lu. Tb's filled 4f level can really lie above the anions' bands, and narrow the gap greatly. Tb₂O₃'s measured optical gap is 3.8 eV (quoted by Gillen et al., arXiv:1208.0503), while in our test HSE06 gave 5.1 with that shell frozen."], "structure": {"cell": {"a": 6.445, "c": 12.504}, "sites": [["Tb", "2a", 0, 0, 0], ["Tb", "4b", "1/3", "2/3", 0.0359], ["In", "6c", 0.3336, 0, 0.2701], ["O", "2a", 0, 0, 0.3029], ["O", "4b", "1/3", "2/3", 0.2407], ["O", "6c", 0.3062, 0, 0.0987], ["O", "6c", 0.362, 0, 0.4395]], "relaxed_in": "BLYP", "starting_structure": "a measured one from the Crystallography Open Database", "before_relaxation": {"space_group": "P6_3cm", "cell": {"a": 6.309, "c": 12.307}, "sites": [["Tb", "2a", 0, 0, 0], ["Tb", "4b", "1/3", "2/3", 0.0321], ["In", "6c", 0.334, 0, 0.2688], ["O", "2a", 0, 0, 0.3], ["O", "4b", "1/3", "2/3", 0.246], ["O", "6c", 0.317, 0, 0.1001], ["O", "6c", 0.3654, 0, 0.4367]]}}, "values": {"volume_Å3_per_atom": 14.99, "density_g_per_cm3": 7.13, "formation_energy_eV_per_atom": -2.638, "band_gap_eV": 1.97, "least_direct_gap_eV": 2.09, "magnetic_order_without_4f_moments": "none"}, "measured": ["Measured at an unlisted temperature: a = 6.309 Å and c = 12.307 Å (Min et al., Crystals, 2023; COD 1568586). The relaxed volume is 6.0% larger. In the measured cell, the relaxed fractional coordinates put every atom within 0.08 Å of its measured place."], "notes_on_the_results": {"notes": ["Relaxed TbInO₃: space group P6_3cm, 30 atoms in the primitive cell, 14.99 Å³ per atom, 7.13 g/cm³", "Neighbours: Tb1 and Tb2 have 7 O at 2.33 to 2.56 Å. In has 5 O at 2.13 to 2.19 Å [InO₅ trigonal bipyramid]. O1 and O2 have 3 In at 2.18 to 2.19 Å and 1 Tb at 2.46 to 2.56 Å. O3 and O4 have 1 In at 2.13 to 2.15 Å and 3 Tb at 2.33 to 2.45 Å. The shortest Tb–In distance is 3.59 Å, In–In 3.72 Å and Tb–Tb 3.72 Å.", "Formation energy: −2.638 eV per atom, from hcp Tb (space group P6_3/mmc), tetragonal In (space group I4/mmm) and O₂ molecules.", "Magnetism: no moments survive from a start with parallel spins. Tb's 4f moment is left out, since its 4f electrons are held in the core.", "Band gap (BLYP): 1.97 eV, indirect, from a point near k = (0.38, 0, 0) to Γ. The least direct gap is 2.09 eV, at Γ. Here k is in the reciprocal axes of the conventional cell."]}, "run_times": {"this_calculation": ["The learned potential PET-OMat, first guess at the structure, which DFT may not use (30 atoms): 9 s on 4 vCPUs (AMD EPYC).", "Our DFT code, BLYP single point, 2 runs (30 atoms): 27 s (108 k-points) and 66 s (32 k-points, spin-polarised) on 4 vCPUs.", "Our DFT code, BLYP relaxation (30 atoms, 32 k-points, 8 steps): 94 s on 4 vCPUs (AMD EPYC).", "Our DFT code, BLYP single point with band energies (30 atoms, 32 k-points, bands at 40 k-points): 27 s on 16 vCPUs (AMD EPYC).", "Our DFT code, BLYP single point with band energies (30 atoms, 32 k-points, bands at 13 k-points): 36 s on 4 vCPUs (AMD EPYC).", "Together these used 23 vCPU-minutes."]}}